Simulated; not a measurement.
{"formula": "BaAu3Sn", "space_group": "P4/nmm", "property": "Mössbauer parameters", "of": {"nucleus": "119Sn"}, "method": {"name": "r²SCAN", "program": "dft", "known_error": "In our tests its isomer shifts missed 27 measured ones by 0.12 mm/s on average, and its splittings were typically a quarter off, and too large for tin(II)."}, "notes": ["The parameters are for atoms at rest. Velocities are for the γ ray of 23.87 keV. The splitting has the sign of eQVzz, for the excited level's tabulated quadrupole moment Q of −132 mb (Stone, IAEA, INDC(NDS)-0833, 2021).", "The isomer shift is against CaSnO₃ or SnO₂, from the density at the nucleus by a straight line that is fitted to the measured shifts of 27 sites. How well it ranks similar crystals hasn't been tested.", "Spin–orbit coupling is left out, which can move the gradients at and beside Au and Sn. In our tests it moved some heavy elements' by next to nothing, and Bi's in Bi₂Se₃ by over half."], "structure": {"origin_choice": 2, "cell": {"a": 6.732, "c": 5.676}, "sites": [["Ba", "2a", 0.75, 0.25, 0], ["Au", "2c", 0.25, 0.25, 0.2086], ["Au", "4e", 0, 0, 0.5], ["Sn", "2c", 0.25, 0.25, 0.7365]], "relaxed_in": "r²SCAN", "starting_structure": "a guess, made by putting other elements into a structure that a learned potential had relaxed, and scaling its cell"}, "values": {"sites": {"Sn": {"isomer_shift_mm_per_s": 1.76, "quadrupole_splitting_mm_per_s": -0.4, "Vzz_1e21_V_per_m2": 4.86, "asymmetry": 0, "Vzz_axis": "along c (towards a neighbouring Au)"}}}, "ground_state": {"method": "r²SCAN", "program": "dft", "energy_above_hull_meV_per_atom": 13, "magnetic_order": "none"}, "notes_on_the_results": {"notes": ["By Löwdin's projections, Sn's valence shell holds 1.46 s and 3.14 p electrons, of which the p orbital along the axis of Vzz holds 1.01 electrons, and the two across it 1.06 each on average. These counts move charge from anions to cations, so they compare only between sites with like neighbours, and to about 0.03 electron. In our tests an imbalance of under 0.2 electron followed the gradient poorly. In a few test crystals an s electron was worth about +3.6 mm/s of shift, and a p electron −0.4."]}, "run_times": {"this_property": ["r²SCAN single point with electric field gradients (10 atoms, 1,440 k-points): 27 s on 16 vCPUs (Intel Xeon).", "r²SCAN single point with electric field gradients (10 atoms, 700 k-points): 57 s on 4 vCPUs (Intel Xeon).", "r²SCAN single point (10 atoms, 360 k-points): 51 s on 4 vCPUs (Intel Xeon).", "Together these used 14 vCPU-minutes."]}}